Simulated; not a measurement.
{"formula": "BaBiSe2F", "space_group": "P4/nmm", "property": "lattice thermal conductivity", "of": {"temperature_K": 300}, "method": {"name": "harmonic phonons by finite displacements in r²SCAN+rVV10", "program": "Our DFT code for the forces and phonopy 4.13 for the interpolation, with our own scripts for the force constants and sums", "known_error": "In our tests of r²SCAN, 11 of 136 crystals with a measured structure had an imaginary mode, and in 7 crystals whose lowest mode was at 20i to 73i cm⁻¹, VASP's lay within 9 cm⁻¹ of it."}, "notes": ["The vibrations are calculated without spin–orbit coupling, which can shift them with such heavy atoms.", "The remaining notes are on the crystal's structure and ground state.", "The ground state's two gaps alone don't show whether spin–orbit coupling has inverted the bands.", "Without spin–orbit coupling, the gap in r²SCAN+rVV10 of a compound of Pb, Bi or Po can be far wider than the real one, as it is in PbTe and Bi₂Te₃.", "With spin–orbit coupling a gap in r²SCAN+rVV10 is usually too narrow, unless the bands are inverted, so it needn't be nearer the real one than the gap without."], "caution": "Some of these results are doubtful; see the notes after them.", "values": {"conductivity_W_per_m_K": null}, "structure": {"origin_choice": 2, "cell": {"a": 4.263, "c": 14.737}, "sites": [["Ba", "2c", 0.25, 0.25, 0.1048], ["Bi", "2c", 0.25, 0.25, 0.6254], ["Se", "2c", 0.25, 0.25, 0.3952], ["Se", "2c", 0.25, 0.25, 0.8023], ["F", "2a", 0.75, 0.25, 0]], "relaxed_in": "r²SCAN+rVV10", "starting_structure": "a calculated one, made by putting other elements into a structure from the Materials Project or the Crystallography Open Database and relaxing it with the learned potential PET-OMat"}, "ground_state": {"method": "r²SCAN+rVV10", "program": "our DFT code", "energy_above_hull_meV_per_atom": 26, "magnetic_order": "none"}, "notes_on_the_results": {"notes": ["No conductivity was calculated, since the Boltzmann equation needs every phonon to be real.", "There are imaginary modes at 4 of the 6 wavevectors that were calculated. The lowest calculated mode is 77i cm⁻¹ at Z. It has 70% of its kinetic energy on Se and 30% on Bi, and moves the atoms mostly perpendicular to c. Se moves furthest. So the crystal would distort at 0 K, unless zero-point motion prevents it. Heat can make such a structure stable, which harmonic phonons can't show."]}, "run_times": {"this_property": ["Our DFT code, r²SCAN+rVV10 single point (10 atoms, 256 k-points): 24 s on 4 vCPUs (AMD EPYC).", "Our DFT code, r²SCAN+rVV10 single point, 31 runs: from 17 s (10 atoms, 256 k-points) to 65 s (20 atoms, 128 k-points) on 16 vCPUs, summing to 18 min.", "Our DFT code, r²SCAN DFPT permittivity and Born charges with their ground state (10 atoms, 100 k-points, 588-point k-mesh for the density and further k-points of its own for the field's response): 60 s on 16 vCPUs (AMD EPYC).", "phonopy, phonon spectrum and thermal properties from given force constants (10 atoms): 2 s on 4 vCPUs (Intel Xeon).", "phonopy, phonon density of states from given force constants (10 atoms): 1 s on 4 vCPUs (Intel Xeon).", "Together these used 5.2 vCPU-hours."]}}